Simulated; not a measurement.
{"formula": "Zr2Ni2InBi", "space_group": "I-42d", "property": "Seebeck coefficient against doping and temperature", "of": {"carriers": "electrons"}, "method": {"name": "Boltzmann equation at a constant relaxation time, on HSE06's bands with spin–orbit coupling, as our own script fitted them to its levels and r²SCAN's", "program": "The DFT code and BoltzTraP2 26.3.1", "known_error": "In our tests on 16 doped crystals with gaps under 1 eV in r²SCAN, it missed 66 measured coefficients by 20 μV/K in the median, and nine in ten by under 70."}, "notes": ["BoltzTraP2 interpolated the bands from 207 k-points that symmetry leaves distinct, and misses further points near the edges by about 2 meV.", "The undoped values hang on the gap, and the coefficient above all on the assumption that electrons and holes have the same relaxation time. At 300 K they hold only for a perfect crystal, since a real one's defects can outnumber so few carriers.", "Each mass is that of one parabolic band with as many electrons and the same conductivity or Seebeck coefficient. Those are of the electrons alone, and count the undoped crystal's own among them.", "The values without an axis are for grains of all orientations side by side.", "While one sign of carrier conducts, the coefficient depends on how the relaxation time changes with energy, and not on its length. The second set of values has scattering in proportion to the density of states, which in doped crystals missed measurements by more, nearly always falling short, and sometimes had the wrong sign.", "The highest power factor is sought among the dopings of 10¹⁷ to 10²¹ per cm³ that give the coefficient the carriers' own sign, and leave the Fermi level within 0.5 eV of the gap.", "Doping only moves the Fermi level in the static crystal's bands, which is crude at 10²¹ per cm³. Phonon drag and polarons are left out, and whether the crystal can be so doped or so heated isn't calculated.", "The remaining notes are on the crystal's structure and ground state.", "Without spin–orbit coupling, the gap in r²SCAN of a compound of Pb, Bi or Po can be far wider than the real one, as it is in PbTe and Bi₂Te₃."], "caution": "Some of these results are doubtful; see the notes after them.", "structure": {"cell": {"a": 6.171, "c": 12.371}, "sites": [["Zr", "8c", 0, 0, 0.2443], ["Ni", "8d", 0.2502, 0.25, 0.125], ["In", "4a", 0, 0, 0], ["Bi", "4b", 0, 0, 0.5]], "relaxed_in": "r²SCAN", "starting_structure": "a calculated one from the Open Quantum Materials Database"}, "values": {"net_doping_per_cm3": [1e+18, 1e+19, 1e+20, 1e+21], "seebeck_coefficient_microvolt_per_K": {"300 K": [-524, -328, -150, -35], "600 K": [-332, -407, -225, -72], "900 K": [-160, -250, -266, -104]}, "seebeck_coefficient_with_scattering_by_density_of_states_microvolt_per_K": {"300 K": [-433, -246, -106, -17], "600 K": [-415, -352, -176, -40], "900 K": [-276, -300, -219, -64]}, "seebeck_coefficient_by_axis_microvolt_per_K": {"a": {"300 K": [-512, -319, -146, -39], "600 K": [-320, -405, -225, -76], "900 K": [-142, -238, -268, -108]}, "c": {"300 K": [-550, -351, -156, -26], "600 K": [-358, -412, -225, -63], "900 K": [-199, -275, -262, -96]}}, "conductivity_over_relaxation_time_1e18_per_ohm_m_s": {"300 K": [0.058, 0.58, 5.7, 48], "600 K": [0.12, 0.57, 5.5, 47], "900 K": [0.95, 1.1, 5.2, 45]}, "conductivity_over_relaxation_time_by_axis_1e18_per_ohm_m_s": {"a": {"300 K": [0.062, 0.61, 5.7, 49], "600 K": [0.13, 0.57, 5.4, 48], "900 K": [0.98, 1.2, 5.3, 47]}, "c": {"300 K": [0.051, 0.52, 5.8, 45], "600 K": [0.12, 0.56, 5.5, 44], "900 K": [0.89, 1.1, 5.2, 42]}}, "undoped_seebeck_coefficient_microvolt_per_K": {"300 K": -331, "600 K": -183, "900 K": -147}, "undoped_seebeck_coefficient_with_scattering_by_density_of_states_microvolt_per_K": {"300 K": -679, "600 K": -362, "900 K": -271}, "undoped_seebeck_coefficient_by_axis_microvolt_per_K": {"a": {"300 K": -338, "600 K": -167, "900 K": -128}, "c": {"300 K": -313, "600 K": -219, "900 K": -188}}, "undoped_conductivity_over_relaxation_time_1e18_per_ohm_m_s": {"300 K": 0.00027, "600 K": 0.1, "900 K": 0.94}, "undoped_conductivity_over_relaxation_time_by_axis_1e18_per_ohm_m_s": {"a": {"300 K": 0.00028, "600 K": 0.1, "900 K": 0.97}, "c": {"300 K": 0.00024, "600 K": 0.098, "900 K": 0.88}}, "undoped_carriers_of_each_sign_per_cm3": {"300 K": 3100000000000000.0, "600 K": 1.2e+18, "900 K": 1.2e+19}, "fermi_level_above_the_conduction_band_bottom_eV": {"300 K": [-0.08, -0.02, 0.06, 0.27], "600 K": [-0.2, -0.11, 0.02, 0.26], "900 K": [-0.2, -0.17, -0.03, 0.25]}, "conductivity_mass_in_electron_masses": {"300 K": [0.48, 0.48, 0.49, 0.59], "600 K": [0.51, 0.51, 0.52, 0.6], "900 K": [0.54, 0.54, 0.55, 0.63]}, "seebeck_mass_in_electron_masses": {"300 K": [1.3, 1.3, 1.3, 1.2], "600 K": [1.3, 1.3, 1.3, 1.2], "900 K": [1.3, 1.3, 1.3, 1.3]}, "highest_power_factor_over_relaxation_time_1e10_W_per_m_K2_s": {"300 K": 13, "600 K": 32, "900 K": 53}, "doping_at_that_power_factor_per_cm3": {"300 K": 1e+20, "600 K": 3e+20, "900 K": 5e+20}, "seebeck_coefficient_at_that_power_factor_microvolt_per_K": {"300 K": -137, "600 K": -150, "900 K": -150}, "gap_of_these_bands_eV": 0.5}, "ground_state": {"method": "r²SCAN", "program": "dft", "energy_above_hull_meV_per_atom": 0, "magnetic_order": "none"}, "notes_on_the_results": {"notes": ["The bands are r²SCAN's, corrected by a fit to HSE06's own levels at 35 k-points. Near the edges the fit misses a point that is left out of it by about 6 meV, on average.", "The bands have a gap of 0.50 eV, against a gap of 0.53 eV in r²SCAN with spin–orbit coupling. HSE06 was made self-consistent on a thin k-mesh, which can widen a narrow gap by about 0.05 eV.", "Within 0.3 eV of their bottom, the conduction bands have minima at Γ (one valley) and at the zone-boundary point k = (0, 0, 1) (one valley, shared by 2 bands, 0.03 eV higher). Here k is in the reciprocal axes of the conventional cell. Valleys with a barrier of under 15 meV between them count as one.", "The undoped crystal's own electrons and holes change the coefficient by 10 μV/K or more up to 10¹⁹ per cm³ at 600 K and up to 10¹⁹ at 900 K, and the second set's often at heavier doping and lower temperature too. Those values hang on the gap, and on giving electrons and holes the same relaxation time."]}, "run_times": {"this_property": ["r²SCAN+SOC single point with band energies, 6 runs (12 atoms, 75 k-points): from 27 s (bands at 5 k-points) to 1.8 min (bands at 86 k-points) on 16 vCPUs (Intel Xeon), summing to 6.4 min.", "Gaussian-process model of a hybrid's correction to the bands, 3 runs: 1 s each on 4 vCPUs (AMD EPYC), summing to 3 s.", "HSE06+SOC single point with band energies, 3 runs (12 atoms, 16 k-points, light settings): from 2.8 min (bands at 9 k-points) to 6.9 min (bands at 12 k-points) on 16 vCPUs (Intel Xeon), summing to 16 min.", "BoltzTraP2, band interpolation and Boltzmann transport (12 atoms, 22 bands, 207 irreducible k-points): 7 s on 4 vCPUs (AMD EPYC).", "BoltzTraP2, band interpolation and search for valleys (12 atoms, 22 bands, 207 irreducible k-points): 6 s on 4 vCPUs (AMD EPYC).", "Together these used 5.9 vCPU-hours."]}}